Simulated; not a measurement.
{"formula": "AuGa", "space_group": "Pnma", "property": "orbital make-up of the electronic states", "method": {"name": "r²SCAN, with Löwdin's projections of the states", "program": "our DFT code", "known_error": "In our tests on 61 crystals, our DFT code and VASP agreed within 0.05 eV on a centre and 1 point on a share nine times in ten, but another choice of orbitals often changes a share by 10 to 60% of itself, and typically moves a centre by 0.1 eV, or by 0.3 for an early metal's d and 0.7 for a metal's p."}, "notes": ["Our DFT code projects the states on free atoms' orbitals, made orthogonal by Löwdin's method, and our own script averages over energy, so counts and shares are approximate.", "A shell's centre is the mean energy of the middle 80% of its filled states, over all its element's atoms, and its marks are the means around their 10% and 90% points. Its count includes its share of the bonds, so a formally empty shell has one too.", "Energies are from the Fermi level, and states are counted down to −12 eV, or −17 for Ga 4s and Ga 4p. A shell may have gaps between its marks, so its centre is a mean and needn't be a level. Weight in a distant band can pull a mark far out, and the centre too.", "Densities of states are of both spins, and are converged to about 5%, except beside narrow peaks and in dips. Those at the Fermi level are averaged over about 0.1 eV, so beside a steep edge they take in its tail.", "The rest of the states lies in shells that aren't named, such as most elements' outer s, or in no orbital, as between the atoms. Most metals' empty p shells aren't projected on, so their neighbours' counts and shares take in part of that weight.", "These states are calculated without spin–orbit coupling, which would split Au 5d."], "caution": "The crystal's structure or ground state is in some doubt; see the notes after the results.", "values": {"filled_shells": {"Au 5d": {"electrons_per_atom": 9.5, "centre_eV": -5.5, "lower_mark_eV": -7.0, "upper_mark_eV": -4.0}, "Ga 4s": {"electrons_per_atom": 1.3, "centre_eV": -6.6, "lower_mark_eV": -9.9, "upper_mark_eV": -1.4}, "Ga 4p": {"electrons_per_atom": 2.2, "centre_eV": -4.29, "lower_mark_eV": -8.6, "upper_mark_eV": -0.9}}, "states_at_the_fermi_level_per_eV_per_atom": 0.24, "mean_states_per_eV_per_atom_in_ranges_from_the_fermi_level": {"−1.5 to 0 eV": 0.26, "−0.3 to 0 eV": 0.24, "0 to 0.3 eV": 0.27, "0 to 1.5 eV": 0.31}, "shares_at_the_fermi_level_percent": {"Ga 4p": 47, "Ga 4s": 22, "Au 5d": 15, "the rest": 16}, "states_at_the_fermi_level_per_eV_per_atom_of_its_element": {"Au 5d": 0.074, "Ga 4s": 0.11, "Ga 4p": 0.23}}, "structure": {"cell": {"a": 6.101, "b": 3.658, "c": 6.36}, "sites": [["Au", "4c", 0.0043, 0.25, 0.1886], ["Ga", "4c", 0.1793, 0.25, 0.5759]], "relaxed_in": "r²SCAN", "starting_structure": "a measured one from the Crystallography Open Database"}, "ground_state": {"method": "r²SCAN", "program": "our DFT code", "energy_above_hull_meV_per_atom": 0, "magnetic_order": "none"}, "notes_on_the_results": {"notes": ["Within 1.5 eV of the Fermi level the density of states, per eV and atom and averaged over about 0.1 eV, is highest (0.38) at the lower end of that range. Within 1.5 eV of the Fermi level it is lowest (0.21) at −0.40 eV.", "The remaining notes are on the crystal's structure and ground state.", "Its cell's b ends 7% longer than in the measured structure from which it began, which is beyond the usual error."]}, "run_times": {"this_property": ["Our DFT code, r²SCAN single point with density of states (8 atoms, 360 k-points, 2,178-point k-mesh for the density of states): 16 s on 16 vCPUs (AMD EPYC)."]}}